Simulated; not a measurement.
{"formula": "CsLiFeCl4", "space_group": "P-1", "property": "refractive index and optical absorption", "method": {"name": "r²SCAN+U+rVV10 by independent particles, moved to HSE06's gap, without excitons, local fields, phonons or spin–orbit coupling", "program": "dft", "known_error": "We have no test on magnets, and in our tests on 54 other crystals with direct gaps over 1.2 eV, it missed the refractive index measured below the gap by 3% on average."}, "notes": ["In a magnet one shift for all transitions is crude, and those within an ion's own shell, which colour many such crystals, are missing.", "The onsets share the error of HSE06's gap. In our tests on 44 magnetic insulators of 3d metals, HSE06 missed the measured gap, mostly an edge of absorption, by 0.7 eV on average, and was usually too wide.", "The remaining notes are on the crystal's structure and ground state.", "In our tests on five chlorides and bromides, the gap in r²SCAN with a U was up to 1.5 eV too narrow.", "r²SCAN+U+rVV10 can choose the wrong magnetic order, or give one to a crystal that really has none.", "With a U, an order of the d orbitals can distort a crystal far more than it really does."], "caution": "Some of these results are doubtful; see the notes after them.", "structure": {"cell": {"a": 6.328, "b": 7.161, "c": 8.618, "alpha": 106.1, "beta": 109.72, "gamma": 91.5}, "sites": [["Cs", "2i", 0.1361, 0.1865, 0.4033], ["Li", "2i", 0.418, 0.1725, 0.059], ["Fe", "2i", 0.2969, 0.6074, 0.115], ["Cl", "2i", 0.0668, 0.2671, 0.0079], ["Cl", "2i", 0.2799, 0.6692, 0.3909], ["Cl", "2i", 0.3323, 0.5427, 0.8202], ["Cl", "2i", 0.4728, 0.0567, 0.7979]], "relaxed_in": "r²SCAN+U+rVV10 (U = 2.5 eV on Fe)", "starting_structure": "a calculated one from the Alexandria database"}, "values": {"refractive_index_at_long_wavelengths": 1.74, "electronic_permittivity": 3.03, "refractive_index_at_589_nm": 1.77, "refractive_index_at_589_nm_by_polarisation": {"at 8° from b": 1.75, "at 34° from a": 1.76, "at 16° from c": 1.79}, "birefringence_at_long_wavelengths": 0.029, "birefringence_at_589_nm": 0.035, "abbe_number": 38, "onset_of_direct_absorption_at_1_per_μm_eV": 4.19, "onset_above_band_gap_eV": 0.25, "onset_of_direct_absorption_at_10_per_μm_eV": 5.18, "direct_absorption_at_589_nm_per_μm": 0, "efficiency_of_an_ideal_solar_cell_0.5_μm_thick_by_direct_absorption_percent": 0.0}, "ground_state": {"method": "r²SCAN+U+rVV10", "program": "dft", "energy_above_hull_meV_per_atom": 50, "magnetic_order": "antiferromagnetic", "kind_of_order_is_decided_in_this_method": false}, "notes_on_the_results": {"notes": ["Every transition is moved up by 0.53 eV, which makes the least direct gap 3.94 eV, as in HSE06. That is also its band gap.", "The transition across r²SCAN+U+rVV10's least direct gap is forbidden or nearly so: its Kane energy 2|p|²/m is under 0.01 eV. No transition at that point up to 3.0 eV higher has a mean Kane energy of 1 eV.", "Some polarisation reaches 1 per μm at 4.06 eV, but from 4.44 to 4.79 eV none does, and only at 5.14 eV do they all. The first polarisation lies at 53° from a and the last at 6° from b, 57° apart. In between, the strongest absorption falls back to 0.00 per μm, at 4.53 eV.", "Up to 11 eV, the mean ε₂, smoothed by 0.1 eV, has peaks of 0.86 at 5.3 eV, 0.85 at 6.1 eV and 3.8 at 9.1 eV.", "A weaker band lies below the main absorption, and the onset at 1 per μm may be either's.", "The remaining notes are on the crystal's structure and ground state.", "The crystal's relaxation began in space group P2_1/m with 14 atoms in the primitive cell, and didn't keep that symmetry.", "The magnetic order is undecided, since the lowest states are too close to rank with confidence."]}, "run_times": {"this_property": ["HSE06 single point with band energies (28 atoms, 9 k-points, bands at 8 k-points, spin-polarised): 83 s on 16 vCPUs (Intel Xeon).", "r²SCAN+U+rVV10 single point with independent-particle optics (28 atoms, 60 k-points, 30-point k-mesh for the optics, 259 bands, k·p interpolation between the k-points, spin-polarised): 3.0 min on 16 vCPUs (Intel Xeon).", "r²SCAN+U+rVV10 single point with independent-particle optics (28 atoms, 60 k-points, 1 k-point for the optics, 76 empty bands, spin-polarised): 3.5 min on 16 vCPUs (Intel Xeon).", "Together these used 2.1 vCPU-hours."]}}